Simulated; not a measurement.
{"formula": "C9H13CuN4S4", "space_group": "P-1", "property": "effective masses", "method": {"name": "r²SCAN+rVV10 without spin–orbit coupling or phonons, as the bare bands' conductivity masses, averaged over each edge's carriers at 300 K", "program": "The DFT code and BoltzTraP2 26.3.1"}, "notes": ["A carrier's mass is the harmonic mean over directions.", "The distance to the next band is the least at one k-point, among the states within 0.1 eV of the edge.", "A density-of-states mass gives the effective density of states at 300 K, and can lie under the conductivity mass where a band isn't parabolic.", "Values are capped at 50 mₑ. A heavier mass is only rough, and the interpolation's noise can make it far too light.", "Coordinates of k are in the reciprocal axes of the conventional cell.", "The remaining notes are on the crystal's structure and ground state.", "r²SCAN+rVV10 puts Cu's and Ag's filled d levels too high, so such a compound's gap is typically 0.6 to 1.1 eV too narrow, and can close."], "caution": "Some of these results are doubtful; see the notes after them.", "structure": {"cell": {"a": 7.427, "b": 8.756, "c": 11.324, "alpha": 107.57, "beta": 106.06, "gamma": 90.82}, "sites": [["Cu", "2i", 0.1033, 0.1693, 0.3469], ["C", "2i", 0.0528, 0.1599, 0.7815], ["C", "2i", 0.0602, 0.8012, 0.3244], ["C", "2i", 0.1319, 0.8446, 0.904], ["C", "2i", 0.1749, 0.2923, 0.8946], ["C", "2i", 0.1906, 0.8997, 0.437], ["C", "2i", 0.2876, 0.8285, 0.5391], ["C", "2i", 0.3584, 0.297, 0.6027], ["C", "2i", 0.4002, 0.9662, 0.143], ["C", "2i", 0.4779, 0.6122, 0.7587], ["N", "2i", 0.0563, 0.008, 0.7835], ["N", "2i", 0.1552, 0.9888, 0.8987], ["N", "2i", 0.2338, 0.0569, 0.4572], ["N", "2i", 0.3444, 0.1416, 0.5783], ["H", "2i", 0.0448, 0.6754, 0.3173], ["H", "2i", 0.1362, 0.2996, 0.9823], ["H", "2i", 0.1607, 0.4071, 0.8759], ["H", "2i", 0.2518, 0.6988, 0.505], ["H", "2i", 0.2467, 0.881, 0.6273], ["H", "2i", 0.3224, 0.2684, 0.9126], ["H", "2i", 0.3075, 0.0592, 0.1652], ["H", "2i", 0.3298, 0.6205, 0.754], ["H", "2i", 0.4398, 0.8571, 0.5657], ["H", "2i", 0.4337, 0.3153, 0.1457], ["H", "2i", 0.5119, 0.6531, 0.6849], ["H", "2i", 0.504, 0.0059, 0.1039], ["H", "2i", 0.4717, 0.9359, 0.2299], ["S", "2i", 0.0351, 0.3071, 0.2136], ["S", "2i", 0.213, 0.3909, 0.504], ["S", "2i", 0.2616, 0.783, 0.0318], ["S", "2i", 0.4654, 0.5911, 0.2584]], "relaxed_in": "r²SCAN+rVV10", "starting_structure": "a measured one from the Crystallography Open Database"}, "values": {"electron_mass_mₑ": 15, "electron_masses_by_direction_mₑ": {"at 6° from b": 6.6, "at 12° from [101]": 27, "at 23° from [10−1]": "over 50"}, "electron_density_of_states_mass_mₑ": 13, "effective_density_of_conduction_states_at_300_K_per_cm3": 1.1e+21, "conduction_bottom_at": "zone-boundary point k = (0, 0.5, −0.5)", "distance_to_the_next_conduction_band_eV": 0.0, "hole_mass_mₑ": 6.4, "hole_masses_by_direction_mₑ": {"at 9° from the normal to the bc plane": 3.7, "at 19° from c": 6.9, "at 18° from the normal to the ac plane": 19}, "hole_density_of_states_mass_mₑ": 5.4, "effective_density_of_valence_states_at_300_K_per_cm3": 3.2e+20, "valence_top_at": "zone-boundary point k = (0.5, 0, −0.5)", "distance_to_the_next_valence_band_eV": 0.06}, "ground_state": {"method": "r²SCAN+rVV10", "program": "dft", "energy_above_hull_meV_per_atom": 241, "magnetic_order": "none"}, "notes_on_the_results": {"notes": ["Electrons, whose edge lies at the zone-boundary point k = (0, 0.5, −0.5): 6.59 mₑ at 6° from b, 26.8 at 12° from [101] and 120 at 23° from [10−1], with a harmonic mean of 15.2. Their density-of-states mass, with all bands and valleys, is 12.7 mₑ. At the edge's own wavevector, the next band lies 0.02 eV higher. Among the states within 0.1 eV of the edge, that vertical distance falls to zero.", "The gap of these bands, 0.82 eV, is well under HSE06's with spin–orbit coupling, 1.43, so their edges may be other states than the real ones, or have other shapes."], "on_the_method": {"known_error": "We have no test on crystals of molecules or on bands as narrow as its electrons' and holes', whose masses depend strongly on the functional, and whose real carriers often hop as small polarons."}}, "run_times": {"this_property": ["r²SCAN+rVV10 single point with band energies, 6 runs (62 atoms, 45 k-points): from 9 s (bands at 1 k-point) to 2.5 min (bands at 257 k-points) on 16 vCPUs, summing to 6.7 min.", "BoltzTraP2, band interpolation and Boltzmann transport (62 atoms, 4 bands, 552 irreducible k-points): 4 s on 4 vCPUs (AMD EPYC).", "Together these used 1.8 vCPU-hours."]}}